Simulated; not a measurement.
{"property": "core-level binding energies and their shifts (XPS)", "surface": "Ru(0001), with a quarter layer of O in hcp hollows (2×2)", "species": "NbCl5 (niobium pentachloride), adsorbed whole. Its Nb is bonded to 1 O of the surface; 2 of its Cl are each bonded to 1 Ru of the surface; 1 of its Cl is bonded to 2 Ru of the surface.", "structure_from": "r²SCAN+rVV10 in our DFT code relaxed it, after a search with a learned potential. It's the lowest structure found in which the adsorbate stays whole, and its reactions, which may lead lower, weren't searched for. In that functional it lies at -3.39 eV from the clean slab and the free adsorbate.", "series": ["Core levels after adsorption of the compounds MCl5 on Ru(0001), with a quarter layer of O in hcp hollows (2×2), changing the central atom M", "Core levels after adsorption of NbCl5 on the metals, nitrides and oxides that meet in selective deposition, changing the surface", "Core levels after adsorption of NbCl5 on Ru(0001), changing how the surface is ended"], "slab": "The slab was cut from the bulk crystal, with 4 atomic layers. The lowest 2 are held at the bulk's places. Here its cell has 64 Ru, 4 O, Nb and 5 Cl in all, on 1.01 nm², which makes 0.99 of the added species per nm².", "definition": "A binding energy is the energy that takes one electron out of that atom's core shell, with the other electrons relaxed and the nuclei held, as in the main line of an X-ray photoelectron spectrum (XPS). It counts from the Fermi level. For a shift from a gas, the clean face's work function is added. A shift is this line less the other, so that a positive one is a higher binding energy. Its initial-state part is the change in the depth of the shell's Kohn–Sham level without a hole, and its final-state part is the rest, which is negative where the hole is better screened. Satellites, multiplets and vibrations are left out.", "method": "Plane-wave PAW DFT in VASP 6.6.1, in r²SCAN, RPBE and PBEsol, all on that one structure, with a cutoff of 450 eV, real-space projectors, Gaussian smearing of 0.15 eV, a shifted 3×3 mesh, and the Coulomb kernel cut off across the vacuum. The PAW files are Ru, O, Nb_sv and Cl_GW. Each energy is the difference of two self-consistent total energies, with and without the hole (ΔSCF). The hole is spherical and has no spin, and the rest of the core is frozen. The runs have no spin. The electron goes to the Fermi level. Our own classical correction, for a charge and its mirror image with the calculated dipole, takes out the repulsion of the hole's periodic images. Charges are Bader's, from critic2, and count the hole's own. They're only a rough guide to a shift, since a hole makes its atom's basin swell, and the border between two atoms of one element moves easily. So a species' gain of Bader electrons overstates what the hole draws from the slab, most of all where its atom is bonded to the surface. A bond here is a distance within about 0.4 Å of the sum of two covalent radii.", "scale": "The calculation gives only differences, so each functional is made to match one measured line of each element, which no shift depends on: Nb 3d5/2 at 202.3 eV from the Fermi level in niobium (as given by the X-Ray Data Booklet); Cl 2p3/2 at 207.39 eV in HCl gas (as given by Beach, 1985); Ru 3d5/2 at 280 eV from the Fermi level in ruthenium (as given by the X-Ray Data Booklet); O 1s at 539.9 eV in H2O gas (as given by Ozaki et al., 2016).", "known_errors": "Our lab check was on faces of metals, clean and with atoms or small molecules. r²SCAN missed 19 measured shifts of the substrate's own top atoms by 0.07 eV on average, or 20% of their mean size (RPBE by 0.06 eV and PBEsol by 0.06 eV), and by 0.1 at most, and had the right sign in 15 of the 15 of 0.2 eV or more. It missed 34 binding energies by 0.20 eV on average, or 0.05% (RPBE by 0.26 eV and PBEsol by 0.27 eV), and by 0.7 at most. In a change of those from one species or surface to another it missed by 0.29 eV, or 23% of the changes' mean size. That met our own marks. It had no case like this one, with such a species on this sort of substrate, so these values' errors may be larger. A transition metal's own line in a compound is less sure: r²SCAN missed 6 measured shifts of Ti, Cr, Fe and Co between gases by 0.45 eV on average, or 18% (HSE06 by 0.30 eV). The scale of Nb is set in a metallic crystal, and carries over to other materials less well. On such scales r²SCAN's binding energies of gases were off from measurements by -0.1 to +0.1 eV for Sn, -1.2 to -0.3 eV for Ti, -1.1 to -0.3 eV for Cr, +0.3 to +0.4 eV for Fe and +0.2 to +0.9 eV for Co (at most 0.3%), and no other element was tested. A distance between such a line and another element's has that error too, and shifts between like compounds should be surer. On the molecules by which we chose the PAW files, r²SCAN's shifts differed on average from those of all-electron PySCF, whose whole core relaxes, by 0.12 eV for Nb (5%; 2 molecules; 0.08 eV in the final-state part alone), 0.09 eV for Cl (3%; 7 molecules; 0.03 eV in the final-state part alone), 0.34 eV for Ru (5%; 3 molecules; 0.07 eV in the final-state part alone) and 0.03 eV for O (2%; 8 molecules; 0.05 eV in the final-state part alone). In tests on Al, Cu or Ru, a line moved by 0.02 eV on average and 0.07 at most with the holes twice as far apart, at the same coverage (6 holes, in PBEsol); by 0.01 eV on average and 0.02 at most with a finer k-mesh (6 holes, in PBEsol); by 0.04 eV on average and 0.14 at most with a cutoff of 600 eV and exact projectors (6 holes, in r²SCAN). At the top of a tall species the holes' distance moved one by 0.11 eV. No thicker slab of a metal was tested. No shift of a surface species from a free molecule was checked against measurements, and such a one also has the error of the face's vacuum level. The lines are for this coverage, and include the field of the species in the other cells. In three PBEsol tests outside metals, a quarter of the coverage moved a line by 0.14 to 0.37 eV, or 14 to 27% of the species' change to the vacuum level. A line also depends on its structure: bonds 0.02 Å shorter moved one molecule's Hf 4f by 0.22 eV.", "substrate": {"about": "Its own lines are of a hole in a supercell of 96 atoms of the bulk crystal, at the slab's calculated lattice. The scales' crystals have lattices of their own, so even a pure metal's line can differ a little from the one that sets its scale.", "binding_energy_eV": {"Ru 3d5/2": {"r²SCAN": 279.99, "RPBE": 280.0, "PBEsol": 279.99}}, "clean_face's_work_function_eV": {"r²SCAN": 5.21, "RPBE": 5.02, "PBEsol": 5.3}, "work_function_with_the_species_in_r²SCAN_eV": 5.85}, "lines": [{"line": "Nb 3d5/2", "atom": "Nb1", "which_is": "Nb in NbCl5, bonded to 5 Cl, and to O of the surface", "atoms_like_it_with_itself": 1, "bond_lengths_ang": {"Cl": [2.32, 2.33, 2.46, 2.47, 2.66], "surface O": [2.04]}, "height_over_the_clean_face's_outermost_heavy_atom_ang": 1.6, "binding_energy_eV": {"r²SCAN": 205.02, "RPBE": 204.76, "PBEsol": 204.72}, "shifts": [{"from": "free NbCl5's Nb bonded to 5 Cl", "eV": {"r²SCAN": -4.48, "RPBE": -4.4, "PBEsol": -4.12}, "initial-state_part_in_r²SCAN_eV": -1.05, "final-state_part_in_r²SCAN_eV": -3.43}], "in_r²SCAN": {"bader_charge_without_and_with_the_hole_e": [2.19, 1.77], "species'_gain_of_bader_electrons_with_the_hole": 1.2, "correction_for_the_hole's_images_already_included_eV": 0.0}}, {"line": "Cl 2p3/2", "atom": "Cl2", "which_is": "Cl in NbCl5, bonded to Nb, and to 2 Ru of the surface", "atoms_like_it_with_itself": 1, "bond_lengths_ang": {"Nb": [2.66], "surface Ru": [2.47, 2.47]}, "height_over_the_clean_face's_outermost_heavy_atom_ang": 1.0, "binding_energy_eV": {"r²SCAN": 198.72, "RPBE": 198.79, "PBEsol": 198.86}, "shifts": [{"from": "free NbCl5's Cl bonded to Nb (the mean of 5 such atoms, at 205.83 eV in r²SCAN, which lie from 205.43 to 206.10)", "eV": {"r²SCAN": -1.9, "RPBE": -1.91, "PBEsol": -1.67}, "initial-state_part_in_r²SCAN_eV": 0.65, "final-state_part_in_r²SCAN_eV": -2.55}], "in_r²SCAN": {"bader_charge_without_and_with_the_hole_e": [-0.47, -0.02], "species'_gain_of_bader_electrons_with_the_hole": 0.68, "correction_for_the_hole's_images_already_included_eV": 0.0}}, {"line": "Cl 2p3/2", "atom": "Cl3", "which_is": "Cl in NbCl5, bonded to Nb, and to Ru of the surface", "atoms_like_it_with_itself": 2, "bond_lengths_ang": {"Nb": [2.47], "surface Ru": [2.46]}, "height_over_the_clean_face's_outermost_heavy_atom_ang": 1.3, "binding_energy_eV": {"r²SCAN": 198.53, "RPBE": 198.56, "PBEsol": 198.6}, "shifts": [{"from": "free NbCl5's Cl bonded to Nb (the mean of 5 such atoms, at 205.83 eV in r²SCAN, which lie from 205.43 to 206.10)", "eV": {"r²SCAN": -2.09, "RPBE": -2.14, "PBEsol": -1.93}, "initial-state_part_in_r²SCAN_eV": 0.18, "final-state_part_in_r²SCAN_eV": -2.27}], "in_r²SCAN": {"bader_charge_without_and_with_the_hole_e": [-0.53, -0.01], "species'_gain_of_bader_electrons_with_the_hole": 0.67, "correction_for_the_hole's_images_already_included_eV": -0.01}}, {"line": "Cl 2p3/2", "atom": "Cl4", "which_is": "Cl in NbCl5, bonded to Nb", "atoms_like_it_with_itself": 2, "bond_lengths_ang": {"Nb": [2.33]}, "height_over_the_clean_face's_outermost_heavy_atom_ang": 3.7, "binding_energy_eV": {"r²SCAN": 197.54, "RPBE": 197.62, "PBEsol": 197.66}, "shifts": [{"from": "free NbCl5's Cl bonded to Nb (the mean of 5 such atoms, at 205.83 eV in r²SCAN, which lie from 205.43 to 206.10)", "eV": {"r²SCAN": -3.08, "RPBE": -3.08, "PBEsol": -2.87}, "initial-state_part_in_r²SCAN_eV": -0.97, "final-state_part_in_r²SCAN_eV": -2.11}], "in_r²SCAN": {"bader_charge_without_and_with_the_hole_e": [-0.51, 0.02], "species'_gain_of_bader_electrons_with_the_hole": 0.88, "range_of_the_like_atoms'_initial-state_shifts_from_this_one_eV": [0.0, 0.09], "correction_for_the_hole's_images_already_included_eV": -0.09}}, {"line": "Ru 3d5/2", "atom": "Ru5", "which_is": "surface Ru bonded to O and 9 Ru, and to Cl of the species", "atoms_like_it_with_itself": 2, "bond_lengths_ang": {"O": [2.02], "Ru": "2.58 to 2.86", "species Cl": [2.47]}, "height_over_the_clean_face's_outermost_heavy_atom_ang": -1.1, "binding_energy_eV": {"r²SCAN": 280.14, "RPBE": 280.13, "PBEsol": 280.14}, "shifts": [{"from": "the substrate's own line", "eV": {"r²SCAN": 0.14, "RPBE": 0.13, "PBEsol": 0.15}, "initial-state_part_in_r²SCAN_eV": 0.2, "final-state_part_in_r²SCAN_eV": -0.06}], "in_r²SCAN": {"bader_charge_without_and_with_the_hole_e": [0.34, 0.01], "correction_for_the_hole's_images_already_included_eV": 0.0}}, {"line": "O 1s", "atom": "O6", "which_is": "surface O bonded to 3 Ru, and to Nb of the species", "atoms_like_it_with_itself": 1, "bond_lengths_ang": {"Ru": [2.03, 2.06, 2.07], "species Nb": [2.04]}, "height_over_the_clean_face's_outermost_heavy_atom_ang": 0.1, "binding_energy_eV": {"r²SCAN": 530.92, "RPBE": 530.98, "PBEsol": 531.23}, "in_r²SCAN": {"bader_charge_without_and_with_the_hole_e": [-1.01, -0.72], "correction_for_the_hole's_images_already_included_eV": 0.0}}, {"line": "Ru 3d5/2", "atom": "Ru7", "which_is": "surface Ru bonded to 9 Ru, and to Cl of the species", "atoms_like_it_with_itself": 2, "bond_lengths_ang": {"Ru": "2.59 to 2.73", "species Cl": [2.46]}, "height_over_the_clean_face's_outermost_heavy_atom_ang": -1.2, "binding_energy_eV": {"r²SCAN": 279.64, "RPBE": 279.68, "PBEsol": 279.71}, "shifts": [{"from": "the substrate's own line", "eV": {"r²SCAN": -0.35, "RPBE": -0.32, "PBEsol": -0.29}, "initial-state_part_in_r²SCAN_eV": -0.31, "final-state_part_in_r²SCAN_eV": -0.04}], "in_r²SCAN": {"bader_charge_without_and_with_the_hole_e": [0.11, -0.19], "correction_for_the_hole's_images_already_included_eV": 0.0}}], "agreement_of_the_functionals": {"shifts_whose_sign_they_agree_on": 6, "shifts_whose_sign_they_disagree_on": 0, "their_mean_span": "0.18 eV, or 9% of the shifts' mean size"}, "clean_face's_top_atoms'_binding_energies_in_r²SCAN_eV": ["O bonded to 3 Ru, 0.0 Å deep: 530.12", "Ru bonded to O and 9 Ru, 1.1 Å deep: 280.10", "Ru bonded to 9 Ru, 1.2 Å deep: 279.49", "Ru bonded to 12 Ru, 3.2 Å deep: 280.20"], "structure": {"about": "In Å, with z along the outward normal. The atoms with lines are numbered, and the rest of the species and the slab's nearest atoms follow.", "cell_ang": [[10.788, 0.0, 0.0], [-5.394, 9.343, 0.0], [0.0, 0.0, 22.0]], "atoms": ["Nb1 0.00 0.00 0.00", "Cl2 0.02 2.59 -0.62", "Cl3 2.44 0.18 -0.33", "Cl4 0.05 1.06 2.07", "Ru5 1.31 2.56 -2.73", "O6 0.03 -1.34 -1.53", "Ru7 -2.66 0.22 -2.78", "Cl -0.05 -2.01 1.17", "Cl -2.43 0.21 -0.33", "O 2.80 3.38 -1.63", "Ru 0.02 0.26 -2.78", "Ru 1.45 -2.17 -2.78", "Ru -1.41 -2.16 -2.78", "Ru 2.70 0.22 -2.78", "Ru -1.27 2.56 -2.73", "Ru 0.02 3.32 -4.83", "Ru -1.31 1.02 -4.84", "Ru -2.68 -1.35 -4.84", "Ru -4.04 1.01 -4.82", "Ru 1.35 1.03 -4.85", "Ru 2.72 3.34 -4.87", "Ru 0.02 4.93 -2.83", "Ru -3.94 -2.15 -2.75", "Ru -5.37 0.32 -2.74", "Ru -4.12 2.52 -2.76", "Ru 2.73 5.00 -2.75", "Ru 4.16 2.52 -2.75", "O -2.76 3.38 -1.63", "O -5.37 -1.34 -1.62", "Ru 0.02 -4.43 -2.84", "Ru 0.02 -1.33 -4.90"]}, "run_times": ["the ground state of a slab in VASP, in PBEsol and then RPBE and then r²SCAN (74 atoms): 1,659 s on 16 vCPUs (AMD EPYC).", "a core hole of a slab in VASP, in PBEsol and then RPBE and then r²SCAN, 7 runs (74 atoms): 1,647 to 2,529 s each on 16 vCPUs (AMD EPYC, Intel Xeon)."]}